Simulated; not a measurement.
{"formula": "Hf3Ru2Ag", "space_group": "P4/mmm", "property": "optical response and colour of a metal", "method": {"name": "r²SCAN", "program": "dft", "known_error": "In our tests on 21 metals, its reflectance near 633 nm missed the measured one by 4 percentage points in the median, but by 19 to 28 in copper, TiN and AuAl₂, and in an earlier test by 38 in VN."}, "notes": ["The spectrum is that of independent particles, without local fields or spin–orbit coupling. The free electrons' damping isn't calculated, but taken as 0.1 eV. The transitions between bands are smeared by 0.1 eV, and their lifetimes, which would smooth peaks and dips, are left out.", "A reflectance is a flat surface's at normal incidence, and the colour is that of its mirror reflection in daylight. They and ε are means over polarisations. The film is free-standing and has that mean ε, and the sunlight is AM1.5G. The sphere is far smaller than the wavelength, and a value for a range is a mean over photon energy. The dip is the lowest clear local minimum from 390 to 750 nm, and its place is only rough.", "The lowest plasmon is taken as the first energy at which ε₁ rises through zero with an ε₂ under 2, or under 5 if that zero is sharp. The strongest peak of energy loss can lie far higher. Over 8 eV ε₁ often grazes zero, so the plasmon can be many eV wide, and another zero could have counted. Its energy hasn't been tested against measurement."], "structure": {"cell": {"a": 3.217, "c": 10.321}, "sites": [["Hf", "1a", 0, 0, 0], ["Hf", "2g", 0, 0, 0.3148], ["Ru", "2h", 0.5, 0.5, 0.1598], ["Ag", "1d", 0.5, 0.5, 0.5]], "relaxed_in": "r²SCAN", "starting_structure": "a calculated one from the Alexandria database"}, "values": {"unscreened_plasma_energy_of_free_electrons_eV": 4.0, "least_unscreened_plasma_energy_over_polarisations_eV": 3.12, "polarisation_of_plasmon_and_onset": "across c", "lowest_plasmon_eV": 12.67, "interband_onset_eV": null, "reflectance_percent": {"450 nm": 43, "550 nm": 50, "633 nm": 53, "650 nm": 53}, "permittivity_at_633_nm": {"ε1": 1.8, "ε2": 20}, "dip_in_reflectance": {"wavelength_nm": 410, "reflectance_percent": 40}, "interband_ε2": {"0.5 eV": 31, "0.75 eV": 26, "1 eV": 35, "1.25 eV": 32, "1.5 eV": 24, "2 eV": 19, "3 eV": 12, "5 eV": 12}, "colour_CIELAB": {"L*": 76, "a*": 0, "b*": 8, "C*": 8}, "sunlight_absorbed_by_an_opaque_piece_percent": 46, "daylight_through_a_10_nm_film_percent": 26, "width_of_hyperbolic_range_eV": 0.0, "absorption_of_a_small_sphere_in_water_um2_per_um3": {"400 to 700 nm": 15, "700 to 1350 nm": 5.2}, "mean_interband_ε2_from_800_to_2500_nm": 30}, "ground_state": {"method": "r²SCAN", "program": "dft", "energy_above_hull_meV_per_atom": 78, "magnetic_order": "none"}, "notes_on_the_results": {"notes": ["The free electrons' plasma energy is 4.00 eV (4.4 across c and 3.1 along c). The plasmon is given for light polarised across c, where the crystal conducts best. That polarisation's ε₁ first rises through zero at 0.88 eV, but with an ε₂ of 27 that is too damped to count as a plasmon. The lowest zero that is sharp, or has little loss, is the plasmon at 12.67 eV.", "Up to 8 eV, the mean ε₂ of the transitions between bands has local peaks of 37 at 1.1 eV and 16 at 4.6 eV. For light polarised across c, the ε₂ of the transitions between bands is already over 1 at 0.3 eV, the lowest energy that is looked at, so no onset is given. A clear window, in which it stays under 1 just above the plasmon, is looked for only where the plasmon lies under 5 eV.", "At 633 nm, by axis, ε is 5.5 + 21i across c and −5.6 + 18i along c. Depending on the polarisation, it reflects 51% across c and 59% along c, a contrast of 8 points.", "The absorption of a small sphere of it in water has no strong, clear peak between 0.5 and 5 eV, but rises to 43 μm² per μm³ by 5 eV. The sphere's plasmon needs ε₁ near −3.5 and a small ε₂.", "From 1.10 eV to 2.43 eV, ε₁ is negative for one polarisation and positive for another, and that is the widest of several such stretches. But to count as hyperbolic it has to be larger in size than ε₂ in both, and no such range is 0.05 eV wide. Within that stretch it comes nearest at 1.88 eV, where ε is 5.9 + 20i across c and −6.6 + 20i along c."]}, "run_times": {"this_property": ["r²SCAN single point with independent-particle optics (6 atoms, 588 k-points, 147-point k-mesh for the optics, 123 bands, k·p interpolation between the k-points): 48 s on 4 vCPUs (AMD EPYC)."]}}